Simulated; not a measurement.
{"material": "amorphous SiO₂/largely crystalline HfO₂ with an oxide layer of 50% Be and 50% La, at 3.6×10¹⁴ cations/cm²", "family": "thinner and thicker dipole layers between amorphous silica and largely crystalline hafnia", "design": {"dopant": "La", "codopant": "Be", "share": 50, "cations": 4}, "added_cations_1e14_per_cm2": {"Be": 1.81, "La": 1.81}, "method": "Learned potentials made this structure. NEP89 quenched the two films, and PET-MAD relaxed them, and then, with every mass set to 25 u, melted the middle of the stack at 5000 K, held it at 3200 K for 4.5 ps, cooled it to 1400 K in 9 ps and then to 100 K, and relaxed it. r²SCAN at 500 eV (PAW, Γ point, dipole correction) then relaxed it for up to 12 steps, towards 0.12 eV/Å. Atoms tagged 0 stayed where the potentials put them, and those tagged 2 moved as one body. The undoped stacks' and crystalline oxides' values were calculated beforehand in the DFT code, with the same PAW files. A threshold shift is the vacuum step of a blank, which is the same stack with a layer of HfO₂, less this stack's. The blank's layer has as many cations as this one. What HSE06 adds to the blank is taken from a blank with eight. No cell was tested for whether bonds still join the silica to the hafnia.", "check_against_measurements": "At this dose the method failed its check. With La, Al and Y, mean shifts from the blank were 0.165 V off, where predicting no shift gives 0.166, though the three came out in the measured order. From the stack with no layer, which wasn't the check's zero, they were 0.05 V off. The measured values were interpolated or scaled from other doses, and the other elements and quantities are unchecked at this one. No measured shift was compared for Be. Measured with La alone, in other stacks: −55 mV for each 10¹⁴/cm² (Suarez-Segovia et al., IEEE Electron Device Letters), and −0.35 V from a cap of unknown dose (Sato et al., VLSI Symposium 2008).", "limits": "There is no silicon channel, gate metal or fixed charge, and the layer was put at the interface by hand. The potentials have no explicit long-range electrostatics. PET-MAD's energies favour large dipoles more than r²SCAN's do, so it probably exaggerates differences between layers. The slab's free faces can set its gap. The melt's height is fixed by an assumed volume for each oxide, which the added thickness mostly repeats.", "note": "This is one small glass. Its step scatters from glass to glass by 0.6 to 1.2 V, depending on the layer, so only the mean of many is a prediction. A state's shares are as the DFT code divides it among the atoms, and another division would give other shares.", "zero_of_the_shifts": "The blank only adds HfO₂ to HfO₂, which should shift nothing, yet its vacuum step lies 0.21 ± 0.05 V from that of the stack with no layer, for an unknown cause. So the zero of these shifts is unsure by about that much, and those from the blank were mostly more negative than the measured ones.", "threshold_shift_of_all_cells_V": {"mean": -0.301, "standard_error": 0.077, "cells": 127, "mean_from_the_stack_with_no_layer": -0.089}, "r2SCAN": {"vacuum_step_hafnia_less_silica_eV": -1.379, "slab_gap_eV": 4.046, "highest_filled_state_shares": {"O": 0.94, "Si": 0.0, "Hf": 0.04, "Be": 0.02, "La": 0.0}, "lowest_empty_state_shares": {"O": 0.35, "Si": 0.0, "Hf": 0.52, "Be": 0.0, "La": 0.13}, "threshold_shift_V": -0.515, "largest_force_left_eV_per_angstrom": 0.349, "dopants": {"Be": {"effective_coordination_number": 2.35, "oxygen_bond_angstrom": 1.49, "share_of_its_oxygens_on_Si": 0.4, "share_of_its_oxygens_on_Hf": 0.6}, "La": {"effective_coordination_number": 4.86, "oxygen_bond_angstrom": 2.423, "share_of_its_oxygens_on_Si": 0.4, "share_of_its_oxygens_on_Hf": 0.8}}, "Si_O_Si_bridges": 44, "oxygens_on_one_Si": 8, "O_O_bonds": 0}, "structure_from_the_learned_potentials": {"cell_angstrom": [10.5, 10.5, 27.0], "elements": "O O O Si O Si O Si O O O Si Si O Si O Si O O Si O O O Si Si O O O Si Si O Si O Si O Si O Si O Si O O Si O Si O O O O Si O O O O O O O O O O Si O Si O Si O O O O O Si O O O O O Hf O Hf Hf Hf Hf O O O O Hf O O Hf O O Hf O O Hf O O Hf O O O Hf O O O O Hf O Hf Hf O O O Hf O Hf O Hf O Hf O O Hf O O O O O O O O O O Hf Hf O Hf O Hf O O Hf O O Be La Be O O La O O", "tags": "000101100101110000010110110111000110101010011011010010101100001101010001111121112211212122222212221121112121221222111212111222212112112122122112111111111", "positions_angstrom": [[5.747, 2.725, 7.399], [1.735, 3.892, 5.43], [0.318, 4.396, 7.577], [6.121, 3.239, 8.91], [6.294, 5.914, 7.259], [0.654, 4.073, 13.321], [1.877, 4.268, 12.233], [0.259, 4.372, 5.95], [9.318, 0.576, 5.169], [7.384, 4.793, 11.545], [5.131, 6.697, 5.163], [10.416, 9.094, 11.513], [0.517, 5.024, 9.062], [1.073, 2.188, 10.871], [8.843, 1.992, 5.829], [10.344, 5.91, 5.546], [7.461, 5.685, 8.361], [9.013, 8.357, 5.809], [1.593, 8.544, 7.533], [4.99, 7.956, 11.437], [6.5, 4.325, 5.208], [5.213, 8.708, 9.984], [10.395, 0.206, 12.07], [5.953, 2.95, 5.81], [1.369, 8.103, 9.066], [4.967, 6.313, 11.33], [3.918, 0.04, 8.396], [1.858, 4.321, 9.634], [8.96, 4.29, 11.426], [4.101, 8.903, 8.793], [9.634, 3.344, 5.339], [9.035, 6.769, 6.011], [1.346, 0.962, 8.201], [2.164, 3.37, 10.905], [5.452, 2.901, 12.745], [6.416, 5.857, 5.63], [0.508, 9.09, 9.989], [2.049, 9.017, 6.05], [6.036, 2.128, 10.082], [10.226, 0.905, 8.232], [7.088, 6.497, 9.745], [4.352, 7.884, 7.502], [3.193, 3.701, 6.158], [0.793, 6.61, 9.053], [6.149, 5.448, 10.667], [0.735, 9.336, 5.193], [2.876, 8.239, 9.643], [4.987, 5.543, 14.364], [9.304, 1.963, 7.398], [5.0, 2.071, 11.411], [8.743, 6.346, 7.583], [9.842, 10.011, 7.505], [9.73, 4.788, 10.058], [4.4, 3.028, 5.245], [6.434, 8.156, 12.181], [3.531, 5.275, 6.64], [5.324, 4.492, 9.642], [3.621, 2.741, 10.836], [7.236, 1.981, 5.494], [2.794, 10.474, 6.158], [9.833, 9.723, 5.905], [7.792, 6.409, 5.055], [10.124, 1.551, 11.121], [8.977, 2.663, 11.453], [3.943, 6.858, 6.266], [9.633, 0.937, 9.714], [7.516, 4.09, 8.678], [8.942, 8.541, 11.386], [2.828, 7.73, 5.452], [3.059, 2.506, 7.281], [2.815, 0.906, 7.51], [4.766, 0.533, 11.794], [0.762, 4.834, 17.319], [8.845, 0.421, 17.725], [0.46, 7.764, 16.174], [2.246, 7.73, 18.236], [0.483, 5.615, 21.514], [5.813, 3.21, 18.353], [7.428, 7.257, 17.819], [0.163, 1.598, 17.834], [2.234, 8.28, 20.41], [7.482, 5.616, 21.514], [7.045, 3.608, 15.658], [1.327, 4.744, 14.638], [7.484, 6.868, 19.931], [5.67, 8.105, 18.332], [9.232, 8.279, 20.412], [0.839, 2.079, 15.982], [7.481, 4.144, 20.126], [5.729, 3.028, 20.416], [0.482, 9.394, 20.127], [9.231, 4.468, 21.942], [7.484, 0.364, 21.52], [7.48, 1.618, 19.939], [6.138, 5.783, 17.312], [0.482, 0.363, 21.521], [5.737, 9.716, 21.942], [2.232, 4.466, 21.944], [0.219, 6.581, 17.816], [0.717, 10.209, 17.302], [7.485, 9.397, 20.123], [3.852, 8.35, 12.533], [5.368, 3.688, 14.608], [9.781, 10.254, 14.818], [5.727, 1.66, 21.893], [6.128, 0.681, 17.811], [2.23, 6.908, 21.882], [9.451, 9.378, 16.49], [5.732, 6.911, 21.884], [3.981, 5.616, 21.512], [2.145, 3.765, 16.446], [3.979, 4.143, 20.124], [9.23, 9.715, 21.945], [9.234, 1.658, 21.893], [2.335, 9.136, 16.664], [2.143, 9.508, 14.637], [3.815, 10.315, 13.403], [2.23, 1.656, 21.895], [7.438, 4.072, 17.509], [5.73, 4.47, 21.938], [0.816, 0.923, 14.299], [3.743, 7.662, 16.029], [2.648, 1.368, 13.652], [2.23, 3.026, 20.419], [0.482, 6.867, 19.929], [3.982, 6.868, 19.929], [2.235, 9.714, 21.94], [9.28, 8.138, 18.318], [9.235, 6.909, 21.886], [5.178, 9.874, 14.641], [7.752, 8.242, 16.101], [0.482, 1.616, 19.937], [9.123, 2.956, 18.259], [3.423, 5.038, 17.204], [9.23, 3.028, 20.418], [4.172, 6.692, 17.771], [3.979, 1.617, 19.937], [5.735, 8.28, 20.41], [8.763, 5.689, 17.645], [3.984, 0.363, 21.52], [3.987, 9.396, 20.126], [2.146, 2.595, 18.192], [4.472, 1.636, 17.714], [0.482, 4.143, 20.127], [3.451, 0.037, 17.272], [7.619, 8.091, 11.296], [1.999, 7.148, 13.969], [7.489, 0.814, 18.424], [0.138, 2.568, 13.45], [9.839, 4.872, 12.686], [5.875, 7.779, 14.659], [4.095, 2.762, 15.935], [0.809, 8.207, 12.497]]}, "structure_after_r2SCAN": {"cell_angstrom": [10.5, 10.5, 27.0], "elements": "O O O Si O Si O Si O O O Si Si O Si O Si O O Si O O O Si Si O O O Si Si O Si O Si O Si O Si O Si O O Si O Si O O O O Si O O O O O O O O O O Si O Si O Si O O O O O Si O O O O O Hf O Hf Hf Hf Hf O O O O Hf O O Hf O O Hf O O Hf O O Hf O O O Hf O O O O Hf O Hf Hf O O O Hf O Hf O Hf O Hf O O Hf O O O O O O O O O O Hf Hf O Hf O Hf O O Hf O O Be La Be O O La O O", "tags": "000101100101110000010110110111000110101010011011010010101100001101010001111121112211212122222212221121112121221222111212111222212112112122122112111111111", "positions_angstrom": [[5.747, 2.725, 7.399], [1.735, 3.892, 5.43], [0.318, 4.396, 7.577], [6.124, 3.251, 8.911], [6.294, 5.914, 7.259], [0.719, 4.076, 13.215], [1.954, 4.317, 12.152], [0.259, 4.372, 5.95], [9.318, 0.576, 5.169], [7.436, 4.846, 11.554], [5.131, 6.697, 5.163], [10.317, 9.248, 11.448], [0.545, 5.057, 9.037], [1.067, 2.34, 10.703], [8.843, 1.992, 5.829], [10.344, 5.91, 5.546], [7.461, 5.685, 8.361], [9.013, 8.357, 5.809], [1.593, 8.544, 7.533], [4.924, 7.988, 11.421], [6.5, 4.325, 5.208], [5.215, 8.714, 9.967], [10.571, 0.321, 12.033], [5.953, 2.95, 5.81], [1.355, 8.122, 9.064], [5.065, 6.363, 11.384], [3.918, 0.04, 8.396], [1.956, 4.45, 9.564], [8.991, 4.333, 11.399], [4.096, 8.908, 8.778], [9.634, 3.344, 5.339], [9.035, 6.769, 6.011], [1.346, 0.962, 8.201], [2.227, 3.446, 10.8], [5.467, 2.869, 12.643], [6.416, 5.857, 5.63], [0.474, 9.103, 9.965], [2.049, 9.017, 6.05], [6.052, 2.083, 10.026], [10.226, 0.905, 8.232], [7.077, 6.49, 9.693], [4.352, 7.884, 7.502], [3.193, 3.701, 6.158], [0.753, 6.65, 9.031], [6.21, 5.487, 10.664], [0.735, 9.336, 5.193], [2.866, 8.258, 9.639], [4.953, 5.472, 14.303], [9.304, 1.963, 7.398], [5.001, 2.038, 11.329], [8.743, 6.346, 7.583], [9.842, 10.011, 7.505], [9.773, 4.794, 10.032], [4.4, 3.028, 5.245], [6.266, 8.418, 12.276], [3.531, 5.275, 6.64], [5.346, 4.483, 9.702], [3.63, 2.707, 10.739], [7.236, 1.981, 5.494], [2.794, 10.474, 6.158], [9.833, 9.723, 5.905], [7.792, 6.409, 5.055], [10.178, 1.66, 11.101], [8.967, 2.707, 11.419], [3.943, 6.858, 6.266], [9.665, 0.969, 9.725], [7.516, 4.09, 8.678], [8.736, 9.167, 11.271], [2.828, 7.73, 5.452], [3.059, 2.506, 7.281], [2.815, 0.906, 7.51], [4.755, 0.501, 11.721], [0.745, 4.866, 17.173], [8.779, 0.413, 17.571], [0.39, 7.759, 16.001], [2.175, 7.736, 18.092], [0.426, 5.597, 21.36], [5.771, 3.193, 18.2], [7.38, 7.244, 17.677], [0.1, 1.593, 17.681], [2.177, 8.262, 20.255], [7.424, 5.598, 21.36], [7.049, 3.56, 15.526], [1.36, 4.736, 14.544], [7.426, 6.85, 19.776], [5.61, 8.083, 18.173], [9.175, 8.261, 20.258], [0.76, 2.132, 15.849], [7.423, 4.126, 19.972], [5.672, 3.01, 20.262], [0.424, 9.376, 19.972], [9.173, 4.45, 21.787], [7.426, 0.345, 21.366], [7.423, 1.599, 19.784], [6.082, 5.797, 17.116], [0.425, 0.344, 21.366], [5.679, 9.698, 21.787], [2.175, 4.448, 21.79], [0.154, 6.586, 17.665], [0.648, 10.215, 17.1], [7.428, 9.379, 19.969], [3.695, 8.335, 12.429], [5.36, 3.631, 14.502], [9.684, 10.307, 14.662], [5.67, 1.642, 21.738], [6.067, 0.647, 17.683], [2.173, 6.89, 21.728], [9.367, 9.389, 16.315], [5.675, 6.893, 21.73], [3.924, 5.598, 21.358], [2.128, 3.759, 16.343], [3.921, 4.124, 19.97], [9.173, 9.696, 21.79], [9.176, 1.64, 21.738], [2.267, 9.124, 16.527], [2.037, 9.518, 14.49], [3.754, 10.304, 13.32], [2.172, 1.638, 21.741], [7.391, 4.063, 17.363], [5.672, 4.452, 21.784], [0.801, 0.919, 14.214], [3.605, 7.595, 15.877], [2.654, 1.388, 13.618], [2.173, 3.007, 20.265], [0.424, 6.849, 19.775], [3.925, 6.85, 19.775], [2.177, 9.696, 21.785], [9.222, 8.151, 18.16], [9.177, 6.891, 21.732], [5.063, 9.852, 14.591], [7.699, 8.216, 15.944], [0.424, 1.598, 19.783], [9.058, 2.943, 18.103], [3.398, 4.975, 17.206], [9.173, 3.01, 20.264], [4.105, 6.669, 17.641], [3.922, 1.599, 19.783], [5.678, 8.262, 20.256], [8.716, 5.686, 17.5], [3.927, 0.345, 21.365], [3.929, 9.378, 19.972], [2.073, 2.576, 18.058], [4.425, 1.607, 17.575], [0.425, 4.124, 19.973], [3.37, 0.018, 17.154], [7.388, 8.936, 11.507], [1.81, 7.16, 13.836], [7.433, 0.812, 18.278], [0.211, 2.567, 13.263], [9.906, 4.907, 12.641], [5.75, 7.71, 14.651], [4.058, 2.754, 15.822], [0.474, 8.176, 12.424]]}, "run_times": ["melt and quench of 2 cells with the learned potential PET-MAD, 64 runs (153 atoms): 1,815 to 4,744 s each on 4 vCPUs (AMD EPYC, Intel Xeon).", "r²SCAN relaxation, 127 runs (153 atoms): 96 to 649 s each on 16 vCPUs (AMD EPYC, Intel Xeon).", "HSE06 single point, 4 runs (153 atoms): 370 to 755 s each on 16 vCPUs (AMD EPYC, Intel Xeon)."]}